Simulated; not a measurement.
{"formula": "YMnInSe3", "space_group": "Cmcm", "property": "phonon spectrum", "method": {"name": "harmonic phonons by finite displacements in r²SCAN+rVV10", "program": "Our DFT code for the forces and phonopy 4.13 for the interpolation, with our own scripts for the force constants and sums", "known_error": "In our tests of r²SCAN, 11 of 136 crystals with a measured structure had an imaginary mode, and in 7 crystals whose lowest mode was at 20i to 73i cm⁻¹, VASP's lay within 9 cm⁻¹ of it."}, "notes": ["The force constants are from frozen waves at 8 distinct wavevectors, on a superlattice that is at least 8 Å across.", "Its magnetic state has less symmetry than its space group, as has any distortion that comes with it, which can split modes, and where it makes two kinds of one named point, the softer is listed.", "The LO–TO splitting is from Born charges and ε∞ found by perturbation theory in our DFT code with PBEsol+U, on the crystal as relaxed in PBEsol+U, with a U of 3.9 eV on Mn, so the longitudinal modes and the highest frequency are less sure than the rest.", "The optical frequencies at Γ are without the shift of the longitudinal modes.", "The zone's boundary is listed only where a wave doubles the cell.", "A negative frequency is an imaginary one.", "Wavevectors q are in the reciprocal axes of the conventional cell. After ≡ comes the shortest equivalent one.", "The remaining notes are on the crystal's structure and ground state.", "Without a U, the gap in r²SCAN+rVV10 of a compound with moments on an open d shell can be several times too narrow.", "r²SCAN+rVV10 can choose the wrong magnetic order, or give one to a crystal that really has none."], "caution": "Some of these results are doubtful; see the notes after them.", "structure": {"cell": {"a": 4.108, "b": 14.077, "c": 10.986}, "sites": [["Y", "4a", 0, 0, 0], ["Mn", "4c", 0, 0.4548, 0.25], ["In", "4c", 0, 0.7464, 0.25], ["Se", "4c", 0, 0.063, 0.25], ["Se", "8f", 0, 0.3651, 0.0561]], "relaxed_in": "r²SCAN+rVV10", "starting_structure": "a calculated one from the Alexandria database"}, "values": {"has_imaginary_modes": true, "most_imaginary_frequency_cm-1": -17, "most_imaginary_at": "q = (1/2, 1/2, 0)", "highest_frequency_cm-1": 264, "optical_frequencies_at_gamma_cm-1": [1, 27, 31, 36, 40, 44, 63, 64, 72, 75, 77, 85, 94, 117, 122, 123, 137, 139, 142, 151, 152, 152, 161, 168, 173, 177, 196, 198, 199, 215, 233, 258, 258], "highest_longitudinal_frequency_at_gamma_cm-1": 263, "frequencies_at_zone_boundary_cm-1": {"q = (1/2, 1/2, 0)": [-17, -16, 45, 47, 49, 53, 62, 64, 65, 66, 75, 87, 94, 95, 104, 108, 115, 120, 123, 135, 135, 152, 156, 157, 166, 170, 171, 171, 176, 182, 192, 209, 213, 218, 250, 264], "q = (1/2, 1/2, 1/2)": [-16, -16, 48, 48, 51, 51, 61, 61, 68, 68, 80, 80, 98, 98, 111, 111, 114, 114, 123, 123, 144, 144, 157, 157, 167, 167, 173, 173, 178, 178, 206, 206, 213, 213, 258, 258], "q = (1, 0, 0) ≡ (0, 1, 0)": [-13, 15, 28, 28, 29, 36, 43, 45, 53, 58, 64, 66, 78, 80, 82, 92, 119, 120, 121, 135, 144, 148, 152, 153, 158, 161, 170, 172, 178, 196, 197, 198, 214, 246, 254, 263], "q = (0, 0, 1/2)": [13, 13, 25, 25, 36, 36, 42, 42, 61, 61, 66, 66, 76, 76, 89, 89, 119, 119, 122, 122, 141, 141, 152, 152, 157, 157, 175, 175, 197, 197, 208, 208, 225, 225, 261, 261], "q = (1, 0, 1/2) ≡ (0, 1, 1/2)": [15, 15, 28, 28, 40, 40, 49, 49, 54, 54, 65, 65, 72, 72, 87, 87, 120, 120, 123, 123, 142, 142, 153, 153, 158, 158, 176, 176, 192, 192, 197, 197, 228, 228, 261, 261]}, "dispersion_cm-1": {"(ζ, 0, 0)": {"ζ = 0": [0, 0, 0, 1, 27, 36, 40, 44, 48, 63, 64, 72, 75, 77, 85, 94, 117, 122, 123, 137, 139, 142, 151, 152, 161, 168, 173, 177, 183, 196, 199, 215, 220, 233, 258, 258], "ζ = 5/12*": [-19, -12, 47, 48, 49, 55, 58, 62, 64, 65, 75, 81, 95, 99, 100, 109, 118, 119, 122, 132, 136, 146, 157, 158, 165, 167, 169, 175, 176, 184, 194, 210, 214, 220, 251, 264], "ζ = 1/2*": [-18, -15, 47, 49, 50, 54, 56, 65, 66, 68, 75, 87, 94, 95, 104, 107, 115, 120, 123, 135, 135, 152, 156, 157, 166, 170, 171, 172, 176, 182, 192, 210, 214, 218, 250, 264], "ζ = 1": [-13, 15, 28, 28, 29, 36, 43, 45, 53, 58, 64, 66, 78, 80, 82, 92, 119, 120, 121, 135, 144, 148, 152, 153, 158, 161, 170, 172, 178, 196, 197, 198, 214, 246, 254, 263]}, "(0, ζ, 0)": {"ζ = 0": [0, 0, 0, 1, 27, 31, 36, 40, 44, 63, 72, 75, 77, 85, 87, 94, 117, 122, 123, 137, 139, 142, 152, 152, 155, 161, 168, 173, 177, 196, 198, 206, 215, 245, 258, 258], "ζ = 1/2*": [6, 11, 21, 28, 28, 29, 33, 43, 52, 63, 64, 68, 77, 83, 86, 93, 118, 121, 122, 136, 143, 144, 152, 152, 156, 161, 169, 172, 178, 196, 198, 201, 215, 245, 255, 261], "ζ = 1": [-13, 15, 28, 28, 29, 36, 43, 45, 53, 58, 64, 66, 78, 80, 82, 92, 119, 120, 121, 135, 144, 148, 152, 153, 158, 161, 170, 172, 178, 196, 197, 198, 214, 246, 254, 263]}, "(0, 0, ζ)": {"ζ = 0": [0, 0, 0, 27, 29, 31, 36, 40, 53, 63, 64, 72, 75, 77, 85, 94, 119, 122, 123, 137, 139, 142, 151, 152, 152, 161, 173, 174, 196, 198, 199, 213, 215, 233, 258, 263], "ζ = 1/4*": [5, 16, 20, 26, 32, 33, 36, 45, 55, 57, 64, 73, 73, 82, 83, 93, 118, 122, 123, 128, 140, 142, 152, 152, 153, 160, 174, 174, 196, 198, 203, 211, 219, 230, 259, 263], "ζ = 1/2": [13, 13, 25, 25, 36, 36, 42, 42, 61, 61, 66, 66, 76, 76, 89, 89, 119, 119, 122, 122, 141, 141, 152, 152, 157, 157, 175, 175, 197, 197, 208, 208, 225, 225, 261, 261]}}, "density_of_states": {"bin_width_cm-1": 20, "percent_of_modes": [2, 5, 12, 12, 6, 8, 10, 9, 12, 5, 8, 2, 4, 2], "percent_imaginary": 3.4}, "mean_frequency_cm-1": null, "zero_point_energy_meV_per_atom": null, "vibrational_entropy_J_per_K_mol_atoms": null, "isochoric_heat_capacity_J_per_K_mol_atoms": null}, "ground_state": {"method": "r²SCAN+rVV10", "program": "our DFT code", "energy_above_hull_meV_per_atom": 64, "magnetic_order": "antiferromagnetic"}, "notes_on_the_results": {"notes": ["There are imaginary modes at 5 of the 8 wavevectors that were calculated. The lowest calculated mode is 17i cm⁻¹ at q = (1/2, 1/2, 0). It has 99% of its kinetic energy on In, and moves the atoms mostly along c. In moves furthest. So the crystal would probably distort at 0 K, unless zero-point motion prevents it. Heat can make such a structure stable, which harmonic phonons can't show.", "The sums over the modes don't count as values, since they need every mode to be real. With every imaginary mode, which is 3.4% of all, taken as a real one of the same size, the sums over the zone give a mean frequency of 123 cm⁻¹, a zero-point energy of 22.9 meV per atom, and at 298 K an entropy of 43.9 and a heat capacity of 24.0 J/(K·mol of atoms).", "The forces are those of its calculated antiferromagnetic order at 0 K.", "The dispersion's lines are in the reciprocal axes of the conventional cell, and run from Γ up to the wave that doubles the primitive cell. A point with * is interpolated, which is least sure for the lowest branches, and can make a real mode imaginary. At ζ = 0 the longitudinal modes have their shift for that direction. On a superlattice under 10 Å across, a low mode with * can be off by half or more, as one was in our test of HfVGe. A mode with * that lies below the lowest calculated one may be the interpolation's own error. The moments make some equivalent directions unlike. Each line is only one of those, and its indices don't say which."]}, "run_times": {"this_property": ["Our DFT code, r²SCAN+rVV10 single point, 97 runs (spin-polarised): from 39 s (24 atoms, 48 k-points) to 3.0 min (48 atoms, 24 k-points) on 16 vCPUs (AMD EPYC), summing to 3.0 h.", "Our DFT code, PBEsol+U single point (24 atoms, 20 k-points, spin-polarised): 46 s on 4 vCPUs (AMD EPYC).", "Our DFT code, PBEsol+U relaxation, 2 runs (24 atoms, spin-polarised): 35 s (72 k-points, 2 steps) and 37 s (20 k-points, 8 steps) on 16 vCPUs (AMD EPYC).", "Our DFT code, PBEsol+U single point with band energies, 3 runs (24 atoms, 72 k-points, spin-polarised): from 35 s (bands at 9 k-points) to 85 s (bands at 69 k-points) on 16 vCPUs (AMD EPYC), summing to 2.7 min.", "Our DFT code, PBEsol+U DFPT permittivity and Born charges with their ground state (24 atoms, 40 k-points, further k-points of its own for the field's response, spin-polarised): 4.9 min on 16 vCPUs (AMD EPYC).", "phonopy, phonon spectrum and thermal properties from given force constants (12 atoms): 3 s on 4 vCPUs (AMD EPYC).", "phonopy, phonon density of states from given force constants (12 atoms): 2 s on 4 vCPUs (AMD EPYC).", "phonopy, phonon dispersion from given force constants (12 atoms): 2 s on 4 vCPUs (AMD EPYC).", "Together these used 50 vCPU-hours."]}}